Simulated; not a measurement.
{"formula": "Ti2TaCo", "space_group": "P4/mmm", "property": "orbital make-up of the electronic states", "method": {"name": "r²SCAN, with Löwdin's projections of the states", "program": "our DFT code", "known_error": "In our tests on 61 crystals, our DFT code and VASP agreed within 0.05 eV on a centre and 1 point on a share nine times in ten, but another choice of orbitals often changes a share by 10 to 60% of itself, and typically moves a centre by 0.1 eV, or by 0.3 for an early metal's d and 0.7 for a metal's p."}, "notes": ["Our DFT code projects the states on free atoms' orbitals, made orthogonal by Löwdin's method, and our own script averages over energy, so counts and shares are approximate.", "A shell's centre is the mean energy of the middle 80% of its filled states, over all its element's atoms, and its marks are the means around their 10% and 90% points. Its count includes its share of the bonds, so a formally empty shell has one too.", "Energies are from the Fermi level, and states are counted down to −12 eV, or −17 for Ti 3d and Ta 5d. A shell may have gaps between its marks, so its centre is a mean and needn't be a level. Weight in a distant band can pull a mark far out, and the centre too.", "Densities of states are of both spins, and are converged to about 5%, except beside narrow peaks and in dips. Those at the Fermi level are averaged over about 0.1 eV, so beside a steep edge they take in its tail.", "The rest of the states lies in shells that aren't named, such as most elements' outer s, or in no orbital, as between the atoms. Most metals' empty p shells aren't projected on, so their neighbours' counts and shares take in part of that weight.", "These states are calculated without spin–orbit coupling, which would split Ta 5d.", "The remaining notes are on the crystal's structure and ground state.", "r²SCAN puts the magnetic metals Cr, Fe and Co too low in energy beside many of their compounds, so one that has been made can seem unstable, most of all where that element is among its competing phases.", "r²SCAN can give a metal moments that are too large, or that the real one lacks, and can choose the wrong order."], "caution": "The crystal's structure or ground state is in some doubt; see the notes after the results.", "values": {"filled_shells": {"Ti 3d": {"electrons_per_atom": 2.9, "centre_eV": -1.9, "lower_mark_eV": -3.8, "upper_mark_eV": -0.4}, "Ta 5d": {"electrons_per_atom": 4.2, "centre_eV": -1.91, "lower_mark_eV": -3.7, "upper_mark_eV": -0.6}, "Co 3d": {"electrons_per_atom": 7.8, "centre_eV": -2.54, "lower_mark_eV": -3.8, "upper_mark_eV": -1.4}}, "states_at_the_fermi_level_per_eV_per_atom": 0.83, "mean_states_per_eV_per_atom_in_ranges_from_the_fermi_level": {"−1.5 to 0 eV": 0.97, "−0.3 to 0 eV": 0.66, "0 to 0.3 eV": 0.94, "0 to 1.5 eV": 1.29}, "shares_at_the_fermi_level_percent": {"Ti 3d": 59, "Ta 5d": 16, "Co 3d": 7, "the rest": 18}, "states_at_the_fermi_level_per_eV_per_atom_of_its_element": {"Ti 3d": 0.98, "Ta 5d": 0.52, "Co 3d": 0.25}}, "structure": {"cell": {"a": 2.979, "c": 6.966}, "sites": [["Ti", "2g", 0, 0, 0.2838], ["Ta", "1c", 0.5, 0.5, 0], ["Co", "1d", 0.5, 0.5, 0.5]], "relaxed_in": "r²SCAN", "starting_structure": "a calculated one from the Alexandria database"}, "ground_state": {"method": "r²SCAN", "program": "our DFT code", "energy_above_hull_meV_per_atom": 41, "magnetic_order": "ferromagnetic", "kind_of_order_is_decided_in_this_method": false}, "notes_on_the_results": {"notes": ["Within 1.5 eV of the Fermi level the density of states, per eV and atom and averaged over about 0.1 eV, is highest (2.17) at +1.40 eV. Within 1.5 eV of the Fermi level it is lowest (0.65) at −0.15 eV.", "The remaining notes are on the crystal's structure and ground state.", "The magnetic order is undecided, since the lowest states are too close to rank with confidence."]}, "run_times": {"this_property": ["Our DFT code, r²SCAN single point with density of states (4 atoms, 720 k-points, 4,840-point k-mesh for the density of states, spin-polarised): 55 s on 4 vCPUs (AMD EPYC)."]}}